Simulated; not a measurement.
{"formula": "UCu2Si2", "space_group": "I4/mmm", "property": "surface energy and work function", "of": {"face": "(1 0 1)", "terminations": ["U, with Cu at 0.92 Å beneath it as cut", "Cu, with Si at 0.48 Å beneath it as cut"]}, "method": {"name": "r²SCAN on a slab", "program": "dft", "known_error": "In our r²SCAN tests on four faces of Fe and Ni, work functions were 0.25 to 1.0 eV too low, and Fe's mean surface energy matched measurement; other magnets' are untested."}, "notes": ["The slab was started in the crystal's magnetic order, and no other was tried at the face.", "Its f electrons can settle in other orbitals than the crystal's, which isn't checked directly. In our tests that moved a metal's surface energy by about 0.1 J/m², and made an oxide's far too high.", "The surface stress is rough: in our test on one face of a metal, it went from 0.8 to 1.9 N/m with the mesh and the thickness.", "The moments are sizes, for each element's outermost atoms, however deep those lie. Each is within a sphere whose radius is about 0.4 of its atom's shortest bond, so a change in that bond at the face changes the value by that alone.", "The cut breaks 18.7 U–Cu (3.19 Å), 18.7 U–Si (3.06 Å), 9.3 Cu–Cu (2.82 Å) and 9.3 Cu–Si (2.38 Å) bonds per nm², for the two new faces together.", "The slab's two sides differ, so its energy and stress are their means, and any pair of numbers is in the order of the terminations.", "The slab is bare and stoichiometric. A learned potential (PET-OMat) chose its cut and starting positions, from which r²SCAN relaxed it, with its middle held. A reconstruction may have been missed, and no other thickness was tried.", "The values leave out spin–orbit coupling.", "The remaining notes are on the crystal's structure and ground state.", "A partly filled 5f shell has several states in r²SCAN, and a calculation can end in one that is up to 0.1 eV per atom above the lowest, with another gap and another ranking of the magnetic orders. In our tests, r²SCAN's volumes for metals with moments on uranium ran from 4% too small to 7% too large.", "DFT can miss strong correlation in the 5f bands of uranium, so the real states at the Fermi level may be quite different.", "r²SCAN can give a metal moments that are too large, or that the real one lacks, and can choose the wrong order."], "caution": "Some of these results are doubtful; see the notes after them.", "structure": {"cell": {"a": 3.983, "c": 9.992}, "sites": [["U", "2a", 0, 0, 0], ["Cu", "4d", 0, 0.5, 0.25], ["Si", "4e", 0, 0, 0.3807]], "relaxed_in": "r²SCAN", "starting_structure": "a measured one from the Crystallography Open Database", "slab": {"atoms": 30, "thickness_A": 11.1, "surface_cell": {"a": 3.98, "b": 10.76, "gamma": 90.0}}}, "values": {"mean_surface_energy_J_per_m2": 1.8, "work_function_eV": [2.46, 4.68], "mean_tensile_surface_stress_averaged_over_directions_N_per_m": 0.4, "outer_atoms_move_out_from_slab_middle_A": [{"U": -0.17}, {"Cu": -0.32}], "moment_within_spheres_of_topmost_atoms_μB": [{"U": 2.62}, {"U": 2.26}], "their_moment_within_spheres_in_the_crystal_μB": [{"U": 2.34}, {"U": 2.34}]}, "ground_state": {"method": "r²SCAN", "program": "dft", "energy_above_hull_meV_per_atom": 0, "magnetic_order": "antiferromagnetic"}, "notes_on_the_results": {"notes": ["Those differ slightly, which adds to the error of any difference between the runs, and can by itself fail a check.", "Another cut of this face gives 1.76 J/m².", "The remaining notes are on the crystal's structure and ground state.", "The ground state's moments on uranium are the spins alone, without the orbital moments that spin–orbit coupling brings. The real moments on uranium, and their order, may be quite different, and in many such metals they vanish."]}, "run_times": {"this_property": ["The learned potential PET-OMat, first guess at the structure, which DFT may not use (10 atoms): 9 s on 4 vCPUs (AMD EPYC).", "The learned potential PET-OMat, screening and relaxations of candidate slabs, 3 runs (at most 96 atoms): from 37 s (1 face) to 2.2 min (13 faces) on 16 vCPUs (AMD EPYC), summing to 3.6 min.", "r²SCAN relaxation in a fixed cell, with its SCF unconverged, 2 runs (spin-polarised, cell with vacuum): 14 min (50 atoms, 30 k-points) and 17 min (30 atoms, 40 k-points) on 16 vCPUs (AMD EPYC).", "r²SCAN relaxation in a fixed cell, 2 runs (spin-polarised, cell with vacuum, 5 steps): 44 min (30 atoms, 40 k-points) and 2.6 h (50 atoms, 30 k-points) on 32 vCPUs (AMD EPYC).", "r²SCAN relaxation in a fixed cell, 2 runs (spin-polarised, cell with vacuum, 5 steps): 4.7 min (20 atoms, 100 k-points) and 38 min (30 atoms, 40 k-points) on 16 vCPUs (AMD EPYC).", "r²SCAN single point, with its SCF unconverged, 3 runs (spin-polarised, cell with vacuum): from 25 min (30 atoms, 84 k-points) to 55 min (50 atoms, 56 k-points) on 16 vCPUs (AMD EPYC), summing to 1.9 h.", "r²SCAN single point, 3 runs (spin-polarised, cell with vacuum): from 57 min (30 atoms, 84 k-points) to 1.9 h (50 atoms, 56 k-points) on 32 vCPUs (Intel Xeon), summing to 4.3 h.", "r²SCAN single point, 3 runs (spin-polarised): from 3.5 min (20 atoms, 196 k-points, cell with vacuum) to 3.9 min (10 atoms, 1,512 k-points) on 16 vCPUs (AMD EPYC), summing to 11 min.", "r²SCAN single point (10 atoms, 1,372 k-points, spin-polarised): 23 s on 16 vCPUs (AMD EPYC).", "Together these used 301 vCPU-hours.", "These runs were for 4 cuts of its faces together."]}}